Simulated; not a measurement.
{"material": "amorphous SiO₂/largely crystalline HfO₂ with an oxide layer of 75% La and 25% Tc", "family": "dipole layers between amorphous silica and largely crystalline hafnia", "design": {"dopant": "La", "codopant": "Tc", "share": 25}, "added_cations_1e14_per_cm2": {"La": 5.44, "Tc": 1.81}, "method": "Learned potentials made this structure. NEP89 quenched the two films, and PET-MAD relaxed them, and then, with every mass set to 25 u, melted the middle of the stack at 5000 K, held it at 3200 K for 4.5 ps, cooled it to 1400 K in 9 ps and then to 100 K, and relaxed it. r²SCAN at 500 eV (PAW, Γ point, dipole correction) then relaxed it for up to 12 steps, towards 0.12 eV/Å. Atoms tagged 0 stayed where the potentials put them, and those tagged 2 moved as one body. The undoped stacks' and crystalline oxides' values were calculated beforehand in the DFT code, with the same PAW files. A threshold shift is the vacuum step of a blank, which is the same stack with a layer of HfO₂, less this stack's. In trials with Tc alone, no chain of bonds joined the silica to the hafnia in 8 of 11 cells. The shift of such a cell is that of two separate faces with the oxide between them, and not of a bonded gate stack.", "check_against_measurements": "This method missed its check: for six elements, differences between mean shifts were 0.32 V off, where 0.25 was allowed and predicting no change gives 0.44. That supports a large change's direction, and not its size. The other quantities are unchecked. No measured shift was compared for Tc.", "limits": "There is no silicon channel, gate metal or fixed charge, and the layer was put at the interface by hand. The potentials have no explicit long-range electrostatics. PET-MAD's energies favour large dipoles more than r²SCAN's do, so it probably exaggerates differences between layers. The slab's free faces can set its gap. The melt's height is fixed by an assumed volume for each oxide, which the added thickness mostly repeats.", "note": "This is one small glass. Its step scatters from glass to glass by 0.6 to 1.2 V, depending on the layer, so only the mean of many is a prediction. A state's shares are as the DFT code divides it among the atoms, and another division would give other shares.", "zero_of_the_shifts": "The blank only adds HfO₂ to HfO₂, which should shift nothing, yet its vacuum step lies 0.26 ± 0.05 V from that of the stack with no layer, for an unknown cause. So the zero of these shifts is unsure by about that much, and those from the blank were mostly more negative than the measured ones.", "threshold_shift_of_all_cells_V": {"mean": -0.511, "standard_error": 0.071, "cells": 113, "mean_from_the_stack_with_no_layer": -0.247}, "r2SCAN": {"vacuum_step_hafnia_less_silica_eV": -1.492, "slab_gap_eV": 1.102, "highest_filled_state_shares": {"O": 0.95, "Si": 0.0, "Hf": 0.05, "La": 0.0, "Tc": 0.0}, "lowest_empty_state_shares": {"O": 0.49, "Si": 0.0, "Hf": 0.02, "La": 0.02, "Tc": 0.47}, "threshold_shift_V": -0.203, "largest_force_left_eV_per_angstrom": 0.083, "dopants": {"La": {"effective_coordination_number": 4.8, "oxygen_bond_angstrom": 2.391, "share_of_its_oxygens_on_Si": 0.35, "share_of_its_oxygens_on_Hf": 0.58}, "Tc": {"effective_coordination_number": 4.55, "oxygen_bond_angstrom": 1.774, "share_of_its_oxygens_on_Si": 0.0, "share_of_its_oxygens_on_Hf": 0.7}}, "Si_O_Si_bridges": 43, "oxygens_on_one_Si": 10, "O_O_bonds": 0}, "structure_from_the_learned_potentials": {"cell_angstrom": [10.5, 10.5, 30.0], "elements": "O O O O O Si Si O O O O O O O Si O O Si O O O Si Si Si Si O O Si O O O Si O Si O O O O O O O Si O O O Si O Si O O Si Si O O Si O Si O O Si Si O O O Si O Si O O Si O Si O O O O Hf Hf O Hf Hf O O O O O O O O Hf O O Hf Hf O Hf O Hf Hf O O O Hf O Hf Hf O Hf O Hf O O O O Hf O Hf Hf O Hf O Hf O Hf O O O O O O O O O O O O O O O Hf Hf Hf O O O O O O O O La O O La O Tc O La La O La La Tc O O O O O", "tags": "000100001100000111100001011101001111100100100110101111101101001110011110211212212211111222212122211111211222112122121222111211122212112221212112111111111111111111111111", "positions_angstrom": [[8.595, 2.858, 5.108], [7.49, 2.323, 7.418], [4.572, 2.184, 7.703], [4.285, 6.216, 12.346], [8.938, 7.068, 8.36], [7.246, 3.088, 6.009], [4.482, 1.883, 6.114], [7.182, 4.684, 6.292], [7.803, 3.255, 11.8], [5.335, 10.273, 8.841], [0.291, 10.341, 7.773], [3.583, 8.041, 5.656], [9.866, 8.601, 6.066], [5.073, 6.066, 6.22], [10.054, 2.414, 5.71], [10.318, 4.48, 11.551], [3.131, 3.828, 12.186], [4.92, 1.352, 9.068], [3.461, 0.909, 9.72], [5.875, 2.416, 5.429], [7.478, 7.368, 6.258], [3.532, 6.531, 6.26], [8.811, 2.454, 8.34], [5.521, 6.107, 13.505], [6.568, 6.095, 6.795], [9.037, 3.476, 9.559], [3.388, 8.83, 10.44], [6.208, 2.922, 11.408], [2.935, 6.519, 7.781], [3.39, 5.116, 9.895], [10.207, 0.818, 5.372], [3.209, 9.513, 6.244], [5.54, 4.366, 11.117], [9.925, 8.773, 11.578], [5.046, 7.65, 17.411], [5.722, 2.188, 12.754], [8.912, 1.097, 9.214], [2.65, 5.409, 5.447], [6.499, 6.269, 8.416], [5.987, 2.095, 10.029], [4.184, 0.282, 5.868], [2.167, 3.931, 5.988], [0.894, 5.693, 9.446], [8.343, 9.506, 7.885], [10.048, 2.59, 7.32], [7.72, 6.743, 9.408], [6.241, 2.945, 18.765], [9.527, 10.202, 8.782], [8.666, 5.883, 10.4], [0.786, 3.398, 5.284], [4.005, 4.859, 11.374], [4.24, 6.858, 16.183], [9.901, 9.326, 10.062], [6.847, 6.746, 12.833], [10.296, 5.864, 10.651], [2.064, 4.099, 7.622], [3.772, 9.807, 9.262], [4.958, 7.099, 14.711], [1.741, 9.798, 5.648], [9.331, 3.233, 11.161], [8.673, 8.107, 7.09], [3.147, 9.31, 7.846], [0.102, 7.272, 11.469], [8.458, 8.729, 12.266], [6.963, 8.138, 11.958], [3.262, 2.797, 5.583], [2.335, 5.307, 8.693], [6.989, 7.825, 10.347], [5.723, 9.043, 12.361], [10.44, 0.899, 13.036], [0.269, 9.847, 12.46], [0.245, 10.005, 6.182], [3.939, 2.718, 24.825], [3.382, 2.705, 18.611], [5.312, 2.802, 21.193], [1.498, 2.717, 24.886], [1.415, 8.685, 16.906], [2.647, 4.467, 24.46], [9.147, 7.966, 22.871], [4.46, 7.047, 19.662], [0.058, 6.216, 23.361], [9.188, 9.722, 24.822], [0.052, 6.284, 21.286], [1.746, 1.246, 20.129], [1.279, 6.168, 13.719], [8.137, 6.754, 16.933], [5.174, 0.438, 19.32], [9.187, 2.721, 24.824], [6.746, 2.719, 24.878], [2.646, 0.966, 24.459], [6.427, 0.969, 23.06], [6.311, 8.044, 19.68], [7.893, 4.468, 24.453], [9.332, 4.534, 20.764], [1.497, 9.715, 24.884], [0.06, 2.718, 23.355], [9.15, 0.975, 22.868], [8.707, 10.336, 15.915], [3.191, 0.35, 19.239], [10.491, 9.363, 15.825], [4.668, 2.205, 15.987], [8.828, 7.55, 19.283], [2.646, 7.965, 24.461], [9.38, 3.912, 17.078], [4.688, 3.651, 17.444], [5.308, 6.219, 23.351], [6.423, 4.469, 23.062], [7.894, 7.968, 24.453], [8.083, 4.717, 18.996], [6.618, 1.428, 20.299], [3.899, 0.969, 22.874], [5.026, 5.204, 18.968], [6.747, 6.219, 24.877], [3.94, 9.721, 24.831], [1.291, 7.723, 20.47], [3.898, 7.973, 22.874], [7.938, 8.019, 20.958], [7.896, 0.969, 24.451], [1.175, 0.968, 23.07], [0.062, 9.716, 23.355], [0.75, 7.642, 18.5], [6.332, 4.543, 20.468], [0.158, 9.319, 21.16], [5.309, 2.718, 23.352], [7.652, 10.148, 20.829], [9.178, 0.878, 14.102], [0.095, 2.969, 21.253], [1.173, 4.469, 23.074], [1.499, 6.216, 24.892], [3.942, 6.219, 24.828], [2.569, 10.243, 17.427], [6.747, 9.719, 24.879], [7.768, 5.958, 21.171], [5.225, 6.148, 21.263], [9.144, 4.474, 22.869], [3.895, 4.473, 22.871], [9.188, 6.218, 24.833], [8.327, 1.796, 18.849], [1.175, 7.963, 23.072], [9.64, 6.067, 18.071], [5.308, 9.72, 23.356], [7.291, 8.256, 17.79], [6.984, 9.334, 15.941], [6.424, 7.97, 23.062], [0.374, 6.191, 16.331], [9.563, 4.557, 14.347], [6.724, 3.966, 16.612], [5.766, 4.647, 14.054], [3.943, 5.316, 16.506], [7.855, 1.684, 16.326], [4.805, 10.366, 16.074], [2.665, 6.239, 20.225], [7.833, 3.063, 20.961], [7.34, 3.05, 14.34], [0.218, 4.742, 19.226], [0.576, 5.18, 14.878], [9.971, 1.875, 11.76], [9.959, 0.83, 20.367], [3.372, 2.313, 13.814], [3.838, 10.422, 14.199], [3.528, 8.724, 12.65], [2.265, 3.79, 20.383], [7.954, 3.105, 17.637], [3.052, 8.835, 19.866], [2.871, 7.759, 15.96], [8.628, 9.788, 17.84], [1.643, 3.894, 15.182], [1.307, 1.421, 13.64]]}, "structure_after_r2SCAN": {"cell_angstrom": [10.5, 10.5, 30.0], "elements": "O O O O O Si Si O O O O O O O Si O O Si O O O Si Si Si Si O O Si O O O Si O Si O O O O O O O Si O O O Si O Si O O Si Si O O Si O Si O O Si Si O O O Si O Si O O Si O Si O O O O Hf Hf O Hf Hf O O O O O O O O Hf O O Hf Hf O Hf O Hf Hf O O O Hf O Hf Hf O Hf O Hf O O O O Hf O Hf Hf O Hf O Hf O Hf O O O O O O O O O O O O O O O Hf Hf Hf O O O O O O O O La O O La O Tc O La La O La La Tc O O O O O", "tags": "000100001100000111100001011101001111100100100110101111101101001110011110211212212211111222212122211111211222112122121222111211122212112221212112111111111111111111111111", "positions_angstrom": [[8.595, 2.858, 5.108], [7.49, 2.323, 7.418], [4.572, 2.184, 7.703], [4.449, 6.12, 12.303], [8.938, 7.068, 8.36], [7.246, 3.088, 6.009], [4.482, 1.883, 6.114], [7.182, 4.684, 6.292], [7.844, 3.152, 11.763], [5.404, 10.227, 8.712], [0.291, 10.341, 7.773], [3.583, 8.041, 5.656], [9.866, 8.601, 6.066], [5.073, 6.066, 6.22], [10.054, 2.414, 5.71], [10.328, 4.463, 11.53], [3.198, 3.786, 12.182], [5.0, 1.295, 9.003], [3.588, 0.835, 9.741], [5.875, 2.416, 5.429], [7.478, 7.368, 6.258], [3.532, 6.531, 6.26], [8.811, 2.454, 8.34], [5.737, 5.977, 13.397], [6.568, 6.095, 6.795], [9.04, 3.494, 9.538], [3.58, 8.732, 10.386], [6.265, 2.82, 11.311], [2.935, 6.519, 7.781], [3.388, 5.109, 9.9], [10.207, 0.818, 5.372], [3.209, 9.513, 6.244], [5.572, 4.243, 11.003], [9.994, 8.748, 11.543], [5.329, 7.47, 17.308], [5.736, 2.038, 12.613], [8.92, 1.099, 9.219], [2.65, 5.409, 5.447], [6.499, 6.269, 8.416], [6.122, 1.998, 9.929], [4.184, 0.282, 5.868], [2.167, 3.931, 5.988], [0.894, 5.681, 9.427], [8.343, 9.506, 7.885], [10.048, 2.59, 7.32], [7.725, 6.745, 9.4], [6.694, 2.733, 18.557], [9.527, 10.202, 8.782], [8.671, 5.879, 10.391], [0.786, 3.398, 5.284], [4.07, 4.787, 11.329], [4.544, 6.673, 16.08], [9.902, 9.3, 10.039], [7.041, 6.621, 12.706], [10.3, 5.845, 10.628], [2.064, 4.099, 7.622], [3.876, 9.754, 9.217], [5.288, 6.957, 14.648], [1.741, 9.798, 5.648], [9.372, 3.204, 11.116], [8.673, 8.107, 7.09], [3.147, 9.31, 7.846], [0.148, 7.244, 11.44], [8.558, 8.708, 12.287], [7.082, 8.085, 11.96], [3.262, 2.797, 5.583], [2.335, 5.307, 8.693], [7.043, 7.86, 10.34], [5.843, 8.934, 12.481], [10.541, 0.872, 12.908], [0.401, 9.824, 12.363], [0.245, 10.005, 6.182], [4.368, 2.519, 24.643], [3.803, 2.536, 18.369], [5.729, 2.601, 21.0], [1.926, 2.518, 24.703], [1.711, 8.475, 16.721], [3.075, 4.267, 24.278], [9.576, 7.767, 22.689], [4.863, 6.842, 19.476], [0.487, 6.017, 23.179], [9.616, 9.522, 24.639], [0.472, 6.095, 21.109], [2.174, 1.05, 19.897], [1.477, 5.989, 13.524], [8.471, 6.659, 16.839], [5.591, 0.269, 19.102], [9.616, 2.522, 24.642], [7.174, 2.52, 24.696], [3.074, 0.767, 24.277], [6.855, 0.77, 22.878], [6.677, 7.887, 19.55], [8.321, 4.269, 24.27], [9.756, 4.348, 20.594], [1.926, 9.516, 24.702], [0.489, 2.519, 23.173], [9.578, 0.776, 22.685], [9.059, 10.192, 15.768], [3.608, 0.076, 19.095], [10.819, 9.233, 15.628], [5.211, 2.034, 15.74], [9.2, 7.454, 19.15], [3.075, 7.766, 24.279], [9.802, 3.851, 16.93], [5.113, 3.476, 17.263], [5.737, 6.02, 23.169], [6.851, 4.27, 22.879], [8.322, 7.768, 24.271], [8.477, 4.553, 18.848], [7.024, 1.237, 20.125], [4.328, 0.77, 22.691], [5.474, 4.99, 18.79], [7.175, 6.02, 24.695], [4.368, 9.522, 24.649], [1.717, 7.528, 20.341], [4.326, 7.773, 22.692], [8.298, 7.822, 20.842], [8.324, 0.77, 24.269], [1.603, 0.768, 22.887], [0.49, 9.517, 23.172], [1.122, 7.512, 18.376], [6.737, 4.356, 20.322], [0.609, 9.144, 21.0], [5.737, 2.519, 23.17], [8.042, 9.975, 20.64], [9.27, 0.777, 13.954], [0.527, 2.785, 21.058], [1.601, 4.27, 22.892], [1.928, 6.017, 24.71], [4.371, 6.02, 24.646], [2.938, 9.965, 17.304], [7.176, 9.52, 24.697], [8.182, 5.768, 21.011], [5.638, 5.95, 21.081], [9.572, 4.275, 22.686], [4.324, 4.273, 22.689], [9.616, 6.019, 24.65], [8.861, 1.776, 18.702], [1.603, 7.764, 22.89], [10.007, 5.972, 17.936], [5.737, 9.52, 23.173], [7.67, 8.17, 17.706], [7.322, 9.232, 15.865], [6.853, 7.77, 22.88], [0.659, 6.214, 16.155], [9.781, 4.45, 14.29], [7.152, 3.877, 16.476], [5.954, 4.501, 13.914], [4.277, 5.122, 16.386], [8.34, 1.612, 16.235], [5.064, 10.12, 15.835], [3.071, 6.036, 20.004], [8.251, 2.867, 20.786], [7.348, 2.766, 14.233], [0.601, 4.623, 19.045], [0.794, 5.084, 14.759], [10.061, 1.842, 11.65], [10.385, 0.638, 20.221], [3.465, 2.214, 13.743], [3.84, 10.293, 14.118], [3.617, 8.566, 12.572], [2.666, 3.603, 20.139], [8.388, 3.004, 17.473], [3.491, 8.63, 19.768], [3.169, 7.541, 15.804], [9.027, 9.72, 17.714], [1.859, 3.817, 15.147], [1.358, 1.442, 13.569]]}, "run_times": ["melt and quench of 2 cells with the learned potential PET-MAD, 64 runs (168 atoms): 2,134 to 11,784 s each on 4 vCPUs (AMD EPYC, Intel Xeon).", "r²SCAN relaxation, 128 runs (168 atoms): 155 to 1,141 s each on 16 vCPUs (AMD EPYC, Intel Xeon).", "HSE06 single point, 4 runs (168 atoms): 984 to 2,833 s each on 16 vCPUs (AMD EPYC, Intel Xeon)."]}